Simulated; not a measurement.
{"formula": "Ca3Ni8Pd", "space_group": "R-3m", "property": "Bader charges", "method": {"name": "r²SCAN, with Bader's analysis of the density", "program": "our DFT code", "known_error": "In our tests on over 100 crystals, our DFT code's and VASP's mean charges of an element differed by 0.01 e in the median, and by about 0.3 e at most, in perchlorates, where our DFT code's match a calculation with all the electrons."}, "notes": ["Sites are numbered by element in the order of the structure's list, and are given only where an element's atoms differ by 0.05 e or more.", "A Bader charge is not an oxidation state: in a salt it's usually smaller, and in an alloy it also counts how the atoms share the space.", "Our own script averages the atoms' charges, and gives any maximum of the density on a bond between two like atoms of a non-metal or metalloid to those atoms.", "Electrons between the atoms, as in an electride, count as an atom's unless the density has a maximum there.", "The remaining notes are on the crystal's structure and ground state.", "r²SCAN can give a metal moments that are too large, or that the real one lacks, and can choose the wrong order."], "caution": "The crystal's structure or ground state is in some doubt; see the notes after the results.", "values": {"mean_charges_e": {"Ca": 1.31, "Ni": -0.37, "Pd": -0.98}, "charges_of_unlike_sites_e": {"Ca1": 1.35, "Ca2": 1.29, "Ni1": -0.24, "Ni2": -0.41}, "mean_basin_volumes_Å3": {"Ca": 12.5, "Ni": 14.7, "Pd": 21.3}}, "structure": {"cell": {"a": 4.956, "c": 24.833}, "sites": [["Ca", "3a", 0, 0, 0], ["Ca", "6c", 0, 0, 0.138], ["Ni", "6c", 0, 0, 0.3327], ["Ni", "18h", 0.1662, 0.8338, 0.256], ["Pd", "3b", 0, 0, 0.5]], "relaxed_in": "r²SCAN", "starting_structure": "a calculated one from the Open Quantum Materials Database"}, "ground_state": {"method": "r²SCAN", "program": "our DFT code", "energy_above_hull_meV_per_atom": 0, "magnetic_order": "ferromagnetic", "kind_of_order_is_decided_in_this_method": false}, "notes_on_the_results": {"notes": ["The remaining notes are on the crystal's structure and ground state.", "The magnetic order is undecided, since the lowest states are too close to rank with confidence."]}, "run_times": {"this_property": ["Our DFT code, r²SCAN single point with Bader charges (12 atoms, 512 k-points, spin-polarised): 42 s on 16 vCPUs (AMD EPYC)."]}}